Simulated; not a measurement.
{"formula": "Sr3Ag9In2", "space_group": "Immm", "property": "relaxed structure and formation energy", "method": {"name": "r²SCAN", "program": "dft", "known_error": "On alloys and other crystals with few anions or none in our tests, it missed measured formation enthalpies by 0.05 eV per atom and volumes by 1.5% on average. Its competing phases and elements may have used any of our builds. Put on one zero, their energies agreed within 0.13 meV per atom in nine of ten, but about one magnetic run in fifty ended in another state."}, "notes": ["A learned potential took the relaxation's first steps, and DFT finished it. No distortion of lower symmetry was looked for, except any that an order of spins or orbitals brings, so the crystal may be unstable against one.", "The hull is built from a list of measured and predicted phases of these elements, in the same method. Most of those were relaxed by a learned potential and then loosely by DFT, which in a few left the potential's cell as it was.", "In our tests the cohesive energies of 22 transition metals missed by 0.4 eV per atom on average, and a compound carries its elements' errors in proportion.", "The states at the Fermi level are averaged over about 0.1 eV.", "A label such as Sr1 counts that element's sites, in the structure's order.", "The formation energy is relative to fcc Sr (ferromagnetic in r²SCAN, unlike the real metal; the moments lower that metal by about 8 meV per Sr atom), fcc Ag and tetragonal In.", "Our list of phases has no other structure of this formula, so none was compared."], "values": {"formation_energy_eV_per_atom": -0.238, "energy_above_hull_meV_per_atom": 46, "cohesive_energy_eV_per_atom": 2.81, "band_gap_eV": 0.0, "states_at_fermi_level_per_eV_per_atom": 0.45, "unenhanced_sommerfeld_coefficient_mJ_per_K2_per_mol_of_atoms": 1.05, "density_g_per_cm3": 7.41, "volume_Å3_per_atom": 23.44, "magnetic_order": "none", "dimensions_of_bonding": 3, "is_polar": false, "nearest_neighbours_Å": {"Ag–Ag": 2.79, "Ag–In": 2.85, "Sr–Ag": 3.29}, "neighbours": {"Sr1": "12 Ag (4 at 3.37 and 8 at 3.63 Å) and 4 In at 3.80 Å", "Sr2": "14 Ag at 3.29 to 3.74 Å and 2 In at 3.48 Å", "Ag1": "4 Ag at 2.82 Å, 4 In at 3.05 Å and 4 Sr at 3.74 Å", "Ag2": "4 Ag (2 at 2.79, 1 at 2.82 and 1 at 2.91 Å), 2 In at 3.03 Å and 4 Sr (2 at 3.33, 1 at 3.37 and 1 at 3.62 Å)", "Ag3": "4 Ag (2 at 2.79, 1 at 2.80 and 1 at 2.91 Å), 1 In at 2.85 Å and 5 Sr (2 at 3.29, 1 at 3.54 and 2 at 3.63 Å)", "In": "8 Ag (2 at 2.85, 4 at 3.03 and 2 at 3.05 Å) and 4 Sr (2 at 3.48 and 2 at 3.80 Å)"}, "shortest_distances_of_other_pairs_Å": {"In–In": 3.84}, "lowest_mixture_of_other_formulas": [{"formula": "SrAg5", "space_group": "P6/mmm", "share_of_atoms": 0.714, "formation_energy_eV_per_atom": -0.181, "structure_is_from": "the Materials Project"}, {"formula": "SrIn2", "space_group": "P6_3/mmc", "share_of_atoms": 0.143, "formation_energy_eV_per_atom": -0.621, "structure_is_from": "the Materials Project"}, {"formula": "SrAgIn", "space_group": "Imm2", "share_of_atoms": 0.143, "formation_energy_eV_per_atom": -0.459, "structure_is_from": "OQMD"}], "energy_above_that_mixture_meV_per_atom": 46}, "structure": {"cell": {"a": 4.733, "b": 9.799, "c": 14.147}, "sites": [["Sr", "2a", 0, 0, 0], ["Sr", "4i", 0, 0, 0.2949], ["Ag", "2d", 0.5, 0, 0.5], ["Ag", "8l", 0, 0.2854, 0.1329], ["Ag", "8l", 0, 0.3571, 0.3322], ["In", "4h", 0, 0.196, 0.5]], "relaxed_in": "r²SCAN", "before_relaxation": {"source": "a calculated one from the Alexandria database", "space_group": "Immm", "cell": {"a": 4.759, "b": 10.033, "c": 14.205}, "sites": [["Sr", "2a", 0, 0, 0], ["Sr", "4i", 0, 0, 0.297], ["Ag", "2d", 0.5, 0, 0.5], ["Ag", "8l", 0, 0.285, 0.1323], ["Ag", "8l", 0, 0.3598, 0.3322], ["In", "4h", 0, 0.1984, 0.5]]}}, "notes_on_the_results": {"notes": ["The relaxed crystal is itself among the listed phases, one from Alexandria.", "No lower state came from starting with parallel spins."]}, "run_times": {"relaxation_and_ground_state": ["The learned potential PET-MAD, first guess at the structure, which DFT may not use (14 atoms): 17 s on 4 vCPUs (AMD EPYC).", "r²SCAN single point, 4 runs (14 atoms): from 14 s (45 k-points, spin-polarised) to 52 s (96 k-points, spin-polarised, light settings) on 4 vCPUs, summing to 1.7 min.", "r²SCAN single point (14 atoms, 288 k-points): 18 s on 16 vCPUs (Intel Xeon).", "r²SCAN relaxation (14 atoms, 135 k-points, 5 steps): 21 s on 16 vCPUs (Intel Xeon).", "r²SCAN single point with band energies (14 atoms, 135 k-points, bands at 148 k-points): 17 s on 16 vCPUs (AMD EPYC).", "Together these used 23 vCPU-minutes."]}}